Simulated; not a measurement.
{"formula": "Pd5Al3", "space_group": "Pbam", "property": "pair of antisites", "of": {"defect": "Al and Pd on each other's sites", "charge": 0}, "method": {"name": "r²SCAN supercell, relaxed in a fixed cell", "program": "dft", "known_error": "It wasn't checked against measurement; in seven tests a larger cell changed it by up to 0.34 eV, and may change it by more where the two atoms aren't neighbours or leave their sites."}, "notes": ["Two nearby atoms of unlike elements, from among Al and Pd, were exchanged in a supercell of 64 atoms that repeats every 9.7 Å, and all atoms were relaxed in the fixed cell.", "An element's sites are numbered in the order in which the structure lists them."], "caution": "The crystal's structure or ground state is in some doubt; see the notes after the results.", "values": {"energy_to_exchange_two_nearby_atoms_eV": 1.2}, "structure": {"cell": {"a": 5.376, "b": 10.51, "c": 4.045}, "sites": [["Pd", "2a", 0, 0, 0], ["Pd", "4g", 0.096, 0.2673, 0], ["Pd", "4h", 0.187, 0.6061, 0.5], ["Al", "2c", 0, 0.5, 0], ["Al", "4h", 0.1641, 0.8581, 0.5]], "relaxed_in": "r²SCAN", "starting_structure": "a calculated one from the Materials Project"}, "ground_state": {"method": "r²SCAN", "program": "dft", "energy_above_hull_meV_per_atom": 0, "magnetic_order": "none"}, "notes_on_the_results": {"notes": ["The cheapest pair is Al1–Pd2 (2.50 Å), whose exchange takes 1.20 eV.", "The mean distance to the atoms that were nearest to each site goes from 2.56 to 2.69 Å with Pd on Al1's site and from 2.67 to 2.68 Å with Al on Pd2's site. The only distance that shortens by 0.4 Å or more, to under 3.6 Å, is Pd–Pd, from 4.26 to 3.55 Å.", "A learned potential (PET-OMat) gave DFT its first guesses, and found no other low minimum by pushing the atoms around this pair, leaving aside any in which it goes back. Also relaxed: Al2–Pd2 (2.58 Å), 0.01 eV higher; Al2–Pd2 (2.79 Å), 0.26 eV higher; Al2–Pd1 (2.66 Å), 0.79 eV higher; Al2–Pd3 (2.59 Å), 0.80 eV higher; Al1–Pd3 (2.52 Å), 0.84 eV higher; Al2–Pd3 (2.73 Å), 0.85 eV higher; Al1–Pd1 (2.69 Å), 0.87 eV higher; Al2–Pd3 (2.65 Å), 0.91 eV higher; Al2–Pd3 (2.84 Å), 0.92 eV higher.", "The remaining notes are on the crystal's structure and ground state.", "Learned potentials relaxed some other structures of this formula and put them higher, and DFT didn't calculate them, so one may still be lower."]}, "run_times": {"this_property": ["The learned potential PET-OMat, relaxations of a supercell with an antisite pair (64 atoms, 10 defect positions): 29 s on 16 vCPUs (AMD EPYC).", "r²SCAN relaxation in a fixed cell, 11 runs (64 atoms, 16 k-points, 4 steps): 2.6 to 7.7 min each on 16 vCPUs, summing to 45 min.", "r²SCAN single point, 23 runs: from 22 s (16 atoms, 720 k-points) to 24 min (64 atoms, 180 k-points) on 16 vCPUs, summing to 88 min.", "r²SCAN single point (16 atoms, 64 k-points): 11 s on 4 vCPUs (Intel Xeon).", "Together these used 36 vCPU-hours.", "Its runs, timed or not, include those on the perfect crystal."]}}